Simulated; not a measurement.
{"formula": "InAs", "crystal": "InAs", "space_group": "F-43m", "property": "how much a point defect lowers the lattice thermal conductivity", "of": {"defect": "V on In's site", "site": "4a (0, 0, 0)", "charge": 0, "unpaired_electrons": 2, "guest's_distance_from_that_site_in_r²SCAN_Å": 0.0, "masses_amu": {"V": 50.9, "In": 114.8}, "1e20_per_cm3_as_percent_of_the_atoms": 0.29}, "series": ["Defects on In's site in InAs, at a charge of 0, as scatterers of heat", "V on In's site in InAs, at each charge, as a scatterer of heat", "V on In's site in different crystals, at a charge of 0, as a scatterer of heat"], "method": {"programs": "VASP 6.6.1 for the forces, phono3py 4.13 for three-phonon scattering and the Boltzmann equation, FourPhonon 1.3 for four-phonon scattering, and our own scripts for the sum over the three lowest branches, isotope scattering (by Tamura's formula), relaxations, force constants and T-matrix", "steps": ["The defect's spin and starting structure were taken from a separate search of ours in VASP, among several structures. By that search's energies in r²SCAN+rVV10, set against HSE06's band edges, this is its stable charge for Fermi levels from 0 to 0.43 eV above the valence-band top, in a gap of 0.43 eV.", "It was relaxed in r²SCAN in supercells of 64 and 216 sites, and from r²SCAN's structure in HSE06 and in PBEsol in 64, each at that method's own lattice constants, with its spin held. Since one k-point can distort a defect in the small supercell, r²SCAN relaxed it there with 4 symmetric ones, and the force that one alone then leaves was taken out of the other two methods' relaxations. Its distances and stretching constants are given for the large supercell in r²SCAN, and for the small one in the other two. ", "In each of those, force constants were calculated for the guest and its first neighbours, and for any far-moved or spin-bearing atoms and their neighbours, by moves of ±0.02 Å, with symmetry used for equivalent atoms. In r²SCAN's small supercell that was done for the nearest 17 atoms, out to about the second neighbours, and every method takes the outer ones' part from there. HSE06 and PBEsol take the change from the small supercell to the large one from r²SCAN. Further out, to about 12 Å, the change in the force constants comes from the defect's strain and the pure crystal's third-order constants.", "Each phonon's rate of scattering is the T-matrix's, which holds to all orders for one defect in an endless crystal (after Mingo and others, 2010). It's averaged over the defect's orientations, multiplied by the concentration, and added to the phonon's other rates. A rate that is given for a frequency is a weighted mean over the phonons within about 12% of it, each scaled to it as the fourth power (or within about 20% and as the square, for the pure crystal's). So near a sharp resonance it can be far from the rate at that very frequency. Mass and bonds interfere, so their separate parts don't add up to the whole. A resonance here is a frequency at which one scattering channel's phase shift rises through an odd multiple of π/2, where that channel scatters as strongly as it can. It may be sharp or very broad, and is counted only if the shift goes on by at least 0.1π before it falls back. The shifts are found with the crystal's spectrum smoothed over about 0.2% of its highest frequency, so a resonance that needs a sharper feature of that spectrum, such as a flat band's edge, isn't counted. In 200 tests on coarser grids of frequencies and wavevectors, 96% gave the same result within 3%. In the others the lowest resonance moved by up to 60%, or was found on only one grid.", "The pure crystal was relaxed in each method, at 0 K and with no thermal expansion. HSE06's was relaxed in r²SCAN with the hybrid's change in the forces and stress added, as found in a supercell of 64 atoms.", "Its harmonic force constants come from moving each atom by ±0.02 Å, in r²SCAN in a supercell of 216 atoms. HSE06's and PBEsol's are those, plus the method's own difference from r²SCAN in 64 atoms. Each supercell has one k-point, away from Γ, and a cutoff of 420 eV. The host's In has its d shell in the PAW core. The dipoles' long-range part has VASP's Born charges in PBEsol, and the electronic permittivity in HSE06 from our DFT code. It's multiplied by 1.01 in HSE06 and 0.86 in PBEsol, as fitted to their distant force constants.", "Its third- and fourth-order constants were fitted to the forces in small, randomly shaken supercells, in r²SCAN and in PBEsol. HSE06 has no fit of its own. It takes r²SCAN's, with the third order multiplied by 1.03, the ratio of the two methods' cubic forces in one shaken supercell.", "The conductivity is the lattice's alone, with three-phonon, four-phonon and natural isotope scattering, and is a mean over directions unless one is named. Relaxation times were summed over a mesh of 29,791 wavevectors, except in the three lowest branches, which our own script summed over 6,000 distinct ones that crowd towards Γ. There the three- and four-phonon rates are interpolated, with the three-phonon ones near Γ calculated on meshes two and four times as fine. For longer waves than were calculated, both are taken to fall as the square of the frequency. What the full solution of the Boltzmann equation adds to the relaxation times' result was taken from a mesh of 9,261 wavevectors, and the tunnelling between branches was added."], "known_error": "This method missed our pass mark against measurements at 300 K. For 11 impurities that give few free carriers, r²SCAN's added thermal resistivity is typically off by a factor of 1.6, either way, where the mark was 1.5. The worst three are off by 2.5 to 3, and the conductivity itself typically by 22%. Of 21 pairs of their samples that differ clearly, 15 are in the right order. A twelfth impurity gave no result. The change in the force constants is cut off beyond the nearest atoms, in every method alike. Against r²SCAN's own forces for a frozen sound wave, on ten dopants, that put the bonds' part of the scattering off by about 10% in the middle of the acoustic band, and by a typical factor of 1.5 (2.7 at worst) at the lowest frequencies tested, either way. Against published calculations of 12 defects, r²SCAN's added resistivity is within 40% for nine. For three shallow dopants it's about two to four times smaller than theirs, which we haven't explained."}, "results": {"r²SCAN": {"mean_conductivity_at_300_K_W_per_m_K": {"pure": 25.3, "1e17 per cm³": 25.3, "1e18 per cm³": 25.2, "1e19 per cm³": 24.3, "1e20 per cm³": 19.3, "1e21 per cm³": 10.0}, "defects_per_cm3_that_lower_it_by": {"a tenth": 3e+19, "half": 5e+20}, "with_1e20_defects_per_cm3": {"fall_at_300_K_percent": 24, "added_thermal_resistivity_at_300_K_m_K_per_kW": 12, "conductivity_at_300_K_with_part_of_the_scattering_W_per_m_K": {"the change of mass alone": 21.9, "the change of the bonds alone": 21.2}, "other_conductivities_W_per_m_K": {"at 200 K": {"pure": 42.9, "with_defects": 28.6}, "at 400 K": {"pure": 17.5, "with_defects": 14.4}, "at 600 K": {"pure": 10.3, "with_defects": 9.15}, "with boundaries that limit free paths to 20 nm, at 300 K": {"pure": 3.37, "with_defects": 2.91}, "with boundaries that limit free paths to 100 nm, at 300 K": {"pure": 7.73, "with_defects": 6.1}, "with boundaries that limit free paths to 1000 nm, at 300 K": {"pure": 16.4, "with_defects": 12.1}}, "below_which_half_of_the_heat_is_carried_by_relaxation_times_at_300_K": {"frequency_THz": {"pure": 1.1}, "free_path_nm": {"pure": 420}}, "mean_scattering_rates_of_phonons_at_300_K_per_ns": {"0.5 THz": {"by_the_defects": 0.057, "by_their_mass_alone": 0.019, "by_their_bonds_alone": 0.036, "in_the_pure_crystal": 2.8}, "1 THz": {"by_the_defects": 1.7, "by_their_mass_alone": 0.44, "by_their_bonds_alone": 1.1, "in_the_pure_crystal": 5.0}, "1.5 THz": {"by_the_defects": 17, "by_their_mass_alone": 5.6, "by_their_bonds_alone": 14, "in_the_pure_crystal": 29}, "2 THz": {"by_the_defects": 58, "by_their_mass_alone": 23, "by_their_bonds_alone": 36, "in_the_pure_crystal": 100}}}, "lowest_resonance": {"frequency_THz": 1.9}, "the_guest's_neighbours": [{"to": "4 As", "distance_Å": 2.5, "stretching_constant_eV_per_Å2": 5.7}], "In's_neighbours_in_the_pure_crystal": [{"to": "4 As", "distance_Å": 2.65, "stretching_constant_eV_per_Å2": 5.2}], "principal_stiffnesses_against_moving_that_atom_alone_eV_per_Å2": {"V": [10.1, 10.1, 10.1], "In in the pure crystal": [8.2, 8.2, 8.2]}}, "HSE06": {"mean_conductivity_at_300_K_W_per_m_K": {"pure": 28.4, "1e17 per cm³": 28.4, "1e18 per cm³": 28.3, "1e19 per cm³": 27.3, "1e20 per cm³": 21.5, "1e21 per cm³": 10.8}, "defects_per_cm3_that_lower_it_by": {"a tenth": 2.9e+19, "half": 4.5e+20}, "with_1e20_defects_per_cm3": {"fall_at_300_K_percent": 25, "added_thermal_resistivity_at_300_K_m_K_per_kW": 11, "conductivity_at_300_K_with_part_of_the_scattering_W_per_m_K": {"the change of mass alone": 24.6, "the change of the bonds alone": 23.8}, "other_conductivities_W_per_m_K": {"at 200 K": {"pure": 47.7, "with_defects": 31.6}, "at 400 K": {"pure": 19.9, "with_defects": 16.1}, "at 600 K": {"pure": 11.9, "with_defects": 10.4}, "with boundaries that limit free paths to 20 nm, at 300 K": {"pure": 3.5, "with_defects": 3.04}, "with boundaries that limit free paths to 100 nm, at 300 K": {"pure": 8.21, "with_defects": 6.52}, "with boundaries that limit free paths to 1000 nm, at 300 K": {"pure": 18.0, "with_defects": 13.2}}, "below_which_half_of_the_heat_is_carried_by_relaxation_times_at_300_K": {"frequency_THz": {"pure": 1.1}, "free_path_nm": {"pure": 470}}, "mean_scattering_rates_of_phonons_at_300_K_per_ns": {"0.5 THz": {"by_the_defects": 0.055, "by_their_mass_alone": 0.017, "by_their_bonds_alone": 0.037, "in_the_pure_crystal": 2.5}, "1 THz": {"by_the_defects": 1.4, "by_their_mass_alone": 0.36, "by_their_bonds_alone": 0.95, "in_the_pure_crystal": 4.1}, "1.5 THz": {"by_the_defects": 13, "by_their_mass_alone": 4.1, "by_their_bonds_alone": 9.2, "in_the_pure_crystal": 23}, "2 THz": {"by_the_defects": 50, "by_their_mass_alone": 25, "by_their_bonds_alone": 26, "in_the_pure_crystal": 88}}}, "lowest_resonance": {"frequency_THz": 2.5}, "the_guest's_neighbours": [{"to": "4 As", "distance_Å": 2.52, "stretching_constant_eV_per_Å2": 5.6}], "In's_neighbours_in_the_pure_crystal": [{"to": "4 As", "distance_Å": 2.65, "stretching_constant_eV_per_Å2": 5.3}], "principal_stiffnesses_against_moving_that_atom_alone_eV_per_Å2": {"V": [10.0, 10.0, 10.0], "In in the pure crystal": [8.4, 8.4, 8.4]}}, "PBEsol": {"mean_conductivity_at_300_K_W_per_m_K": {"pure": 21.6, "1e17 per cm³": 21.5, "1e18 per cm³": 21.4, "1e19 per cm³": 20.5, "1e20 per cm³": 15.6, "1e21 per cm³": 8.18}, "defects_per_cm3_that_lower_it_by": {"a tenth": 2.3e+19, "half": 4.2e+20}, "with_1e20_defects_per_cm3": {"fall_at_300_K_percent": 27, "added_thermal_resistivity_at_300_K_m_K_per_kW": 18, "conductivity_at_300_K_with_part_of_the_scattering_W_per_m_K": {"the change of mass alone": 18.6, "the change of the bonds alone": 17.0}, "other_conductivities_W_per_m_K": {"at 200 K": {"pure": 37.1, "with_defects": 23.2}, "at 400 K": {"pure": 14.6, "with_defects": 11.5}, "at 600 K": {"pure": 8.51, "with_defects": 7.37}, "with boundaries that limit free paths to 20 nm, at 300 K": {"pure": 3.21, "with_defects": 2.68}, "with boundaries that limit free paths to 100 nm, at 300 K": {"pure": 7.06, "with_defects": 5.26}, "with boundaries that limit free paths to 1000 nm, at 300 K": {"pure": 14.2, "with_defects": 9.83}}, "below_which_half_of_the_heat_is_carried_by_relaxation_times_at_300_K": {"frequency_THz": {"pure": 1.0}, "free_path_nm": {"pure": 360}}, "mean_scattering_rates_of_phonons_at_300_K_per_ns": {"0.5 THz": {"by_the_defects": 0.1, "by_their_mass_alone": 0.023, "by_their_bonds_alone": 0.073, "in_the_pure_crystal": 3.2}, "1 THz": {"by_the_defects": 3.7, "by_their_mass_alone": 0.59, "by_their_bonds_alone": 2.9, "in_the_pure_crystal": 7.5}, "1.5 THz": {"by_the_defects": 36, "by_their_mass_alone": 11, "by_their_bonds_alone": 34, "in_the_pure_crystal": 40}, "2 THz": {"by_the_defects": 53, "by_their_mass_alone": 23, "by_their_bonds_alone": 27, "in_the_pure_crystal": 110}}}, "lowest_resonance": {"frequency_THz": 1.8}, "the_guest's_neighbours": [{"to": "4 As", "distance_Å": 2.46, "stretching_constant_eV_per_Å2": 5.9}], "In's_neighbours_in_the_pure_crystal": [{"to": "4 As", "distance_Å": 2.65, "stretching_constant_eV_per_Å2": 5.2}], "principal_stiffnesses_against_moving_that_atom_alone_eV_per_Å2": {"V": [10.5, 10.5, 10.5], "In in the pure crystal": [7.9, 7.9, 7.9]}}}, "agreement": "At 300 K, 1e20 of these defects per cm³ lower the mean conductivity by 24% in r²SCAN, 25% in HSE06 and 27% in PBEsol. So the methods roughly agree on the added resistivity, whose largest value is 1.54 times the smallest. Beside that of the In that it replaces, the guest's mean stiffness is 24% higher in r²SCAN, 19% higher in HSE06 and 33% higher in PBEsol. In r²SCAN and HSE06 the changes of mass and of the bonds scatter about equally; in PBEsol the change of the bonds alone scatters more than that of mass. The lowest resonance is at 1.9 THz in r²SCAN, 2.5 THz in HSE06 and 1.8 THz in PBEsol.", "structure": {"host": {"cell_in_Å": {"r²SCAN": {"a": 6.131}, "HSE06": {"a": 6.109}, "PBEsol": {"a": 6.123}}, "sites_in_r²SCAN": [["In", "4a", 0.0, 0.0, 0.0], ["As", "4c", 0.25, 0.25, 0.25]], "starting_structure": "a measured one from the Crystallography Open Database"}, "the_guest's_place_in_r²SCAN_as_fractions_of_the_cell": [0.0, 0.0, 0.0], "nearby_atoms_in_r²SCAN_in_Å_from_the_guest_with_x_along_a_and_y_in_the_plane_of_a_and_b": [["V", 0.0, 0.0, 0.0], ["As", 1.44, 1.44, 1.44], ["As", -1.44, -1.44, 1.44], ["As", -1.44, 1.44, -1.44], ["As", 1.44, -1.44, -1.44], ["In", 3.04, 3.04, 0.01], ["In", -3.04, -3.04, 0.01], ["In", -3.04, 0.01, -3.04], ["In", -0.01, 3.04, -3.04], ["In", 3.04, 0.01, 3.04], ["In", -0.01, -3.04, 3.04], ["In", 3.04, -3.04, -0.01], ["In", 0.01, -3.04, -3.04], ["In", 3.04, -0.01, -3.04], ["In", -3.04, 3.04, -0.01], ["In", -3.04, -0.01, 3.04], ["In", 0.01, 3.04, 3.04]]}, "notes": {"on all the methods": ["These values are for this defect alone, spread at random, with no clusters or precipitates. The higher concentrations may be far more than the crystal can dissolve.", "Scattering by the defect's spin, or by its hopping between equivalent distortions, is left out.", "Spin–orbit coupling is left out.", "In r²SCAN, the added resistivity at 1e20 per cm³ changes by 1.6% without the finest mesh of wavevectors, by relaxation times, and by 0.55% if the second neighbours' own force constants come from the strain alone.", "The pure crystal's band gap closes, or nearly so, at Γ in r²SCAN and PBEsol. The supercells' k-points avoid Γ, and have a gap.", "The pure crystal's own force constants and scattering rates were calculated once beforehand, in 125 core-hours, which the runs below leave out."], "on r²SCAN": ["Left free, it lost some of the symmetry of r²SCAN's structure in the small supercell, but gained under 1 meV by that. The single k-point lacks that symmetry too and is the likely cause, so it was relaxed again with the symmetry held, and that is the structure used."]}, "run_times": ["r²SCAN relaxation in VASP, 4 runs (64 to 216 atoms): 1,028 to 2,479 s each on 32 vCPUs (AMD EPYC, Intel Xeon).", "r²SCAN relaxation in VASP (64 atoms): 130 s on 16 vCPUs (AMD EPYC).", "r²SCAN force constants in VASP (64 atoms): 2,312 s on 16 vCPUs (Intel Xeon).", "the change in the force constants, and the supercell's stability, 4 runs: 1 to 3 s each on 4 vCPUs (AMD EPYC).", "r²SCAN force constants in VASP, 2 runs (216 atoms): 4,601 to 4,842 s each on 32 vCPUs (AMD EPYC).", "the T-matrix, and the Boltzmann equation in phono3py, 3 runs: 292 to 415 s each on 16 vCPUs (AMD EPYC, Intel Xeon).", "the scattering's phase shifts, for any resonances, 3 runs: 81 to 95 s each on 16 vCPUs (AMD EPYC).", "HSE06 relaxation in VASP (64 atoms): 726 s on 32 vCPUs (Intel Xeon).", "HSE06 single point, with the orbitals' phases, in VASP (64 atoms): 274 s on 32 vCPUs (Intel Xeon).", "HSE06 force constants in VASP (64 atoms): 1,812 s on 32 vCPUs (Intel Xeon).", "PBEsol relaxation in VASP, 2 runs (64 atoms): 640 to 1,072 s each on 16 vCPUs (AMD EPYC).", "PBEsol force constants in VASP (64 atoms): 767 s on 16 vCPUs (AMD EPYC)."]}